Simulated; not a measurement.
{"formula": "LuCuO2", "space_group": "R-3m", "property": "effective masses", "method": {"name": "r²SCAN without spin–orbit coupling or phonons, as the bare bands' conductivity masses, averaged over each edge's carriers at 300 K", "program": "The DFT code and BoltzTraP2 26.3.1", "known_error": "In our tests against HSE06 with spin–orbit coupling, r²SCAN's mean masses were 8% off for the electrons of 12 semiconductors and 13% off for the holes of nine, which were mostly too light."}, "notes": ["A carrier's mass is the harmonic mean over directions.", "The distance to the next band is the least at one k-point, among the states within 0.1 eV of the edge.", "r²SCAN puts lutetium's filled 4f level too high, so it may form the valence top here or mix into it, where a real crystal's doesn't.", "Coordinates of k are in the reciprocal axes of the conventional cell.", "The remaining notes are on the crystal's structure and ground state.", "r²SCAN binds monovalent Cu in oxides too weakly against divalent Cu and the metal, by about 0.1 eV for each Cu atom in our test against measurement. So it makes Cu₂O unstable against CuO and Cu, though the real one is stable.", "r²SCAN puts Cu's and Ag's filled d levels too high, so such a compound's gap is typically 0.8 to 1.5 eV too narrow, and can close."], "values": {"electron_mass_mₑ": 0.71, "electron_masses_by_direction_mₑ": {"in the ab plane": 0.92, "along c": 0.49}, "electron_density_of_states_mass_mₑ": 0.72, "effective_density_of_conduction_states_at_300_K_per_cm3": 1.5e+19, "conduction_bottom_at": "Γ", "distance_to_the_next_conduction_band_eV": 2.81, "hole_mass_mₑ": 2.6, "hole_masses_by_direction_mₑ": {"in the ab plane": 2.0, "along c": 6.8}, "hole_density_of_states_mass_mₑ": 14, "effective_density_of_valence_states_at_300_K_per_cm3": 1.3e+21, "valence_top_at": "near k = (0.36, 0.28, 0.5)", "distance_to_the_next_valence_band_eV": 0.28}, "structure": {"cell": {"a": 3.427, "c": 17.074}, "sites": [["Lu", "3a", 0, 0, 0], ["Cu", "3b", 0, 0, 0.5], ["O", "6c", 0, 0, 0.3937]], "relaxed_in": "r²SCAN", "starting_structure": "a calculated one, made by putting other elements into a structure from the Materials Project or the Crystallography Open Database and relaxing it with the learned potential PET-OMat"}, "ground_state": {"method": "r²SCAN", "program": "dft", "energy_above_hull_meV_per_atom": 31, "magnetic_order": "none"}, "run_times": {"this_property": ["r²SCAN single point with band energies, 6 runs (4 atoms, 196 k-points): from 5 s (bands at 1 k-point) to 10 s (bands at 287 k-points) on 4 vCPUs (AMD EPYC), summing to 47 s.", "BoltzTraP2, band interpolation and Boltzmann transport (4 atoms, 4 bands, 604 irreducible k-points): 11 s on 4 vCPUs (Intel Xeon).", "Together these used 3.9 vCPU-minutes."]}}